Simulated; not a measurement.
{"film": "amorphous In–Zn oxide (In:Zn = 1:3)", "defect": "a proton", "series": "Protons in whole cells of amorphous In–Ga–Zn oxides, from film to film", "method": "Plane-wave PAW DFT in our DFT code, at the one k-point (¼, ¼, ¼) and at the film's own fixed lattice. r²SCAN found the structures, with the middle of a smooth cutoff at 330 eV in the searches and then at 540 eV. HSE06, DD-PBE0 and HISS are single points at those structures, at 510 eV. DD-PBE0 has 1/ε∞ = 0.252 of exact exchange, by the film's calculated ε∞, and HISS is a double range-separated hybrid. An even number of electrons was relaxed without spin, and then tested for a lower magnetic state in r²SCAN, but not in the hybrids. \"HSE06, relaxed\" has each structure converged again in HSE06. The search alone was at the k-point (½, ½, ½). A site is named by the metals about its O in the perfect film. The proton was relaxed from three starts on every O, and from more on the lower ones, with no anneal of the film. The hydride was relaxed in holes throughout the cell, and again about the lowest. A minimum or a hop wasn't kept if its atoms that move over 0.5 Å are 20 or more, and form a chain across the cell, and so join their own images. A glass can relax for good when it's disturbed. So at low or limiting minima the defect was undone and the film relaxed, and any gain of over 0.05 eV was added back there, and at each minimum that is nearer to that film than to the first. That test can miss a gain, so a low site may still owe some of its depth to one. It can also find a gain that a form hadn't taken, which puts that form too high. At −1, H was also searched throughout the cell as a hydroxyl beside two electrons that metals trap, mostly by drawing two metals together as the O between them made way. That search was at (¼, ¼, ¼), and passed over any form whose undoing left the glass itself lower. Each such form has its own correction for images. It had no hops, so how fast it arises is unknown. Hops between those minima were then tried in rounds, the likeliest to carry the flow first, by nudged elastic bands or from guessed saddles, and each saddle was converged and relaxed down both sides. It gets the lesser of their gains, and lies no lower than either. A converged elastic band also joins its own ends, at its top, and a low one that failed to was run longer, with twice the images. A band can step over a narrow saddle or a gain, or pass through a minimum or a hop that spans the cell, and so may join its ends too low. The search paired only minima whose O lie within 3.5 Å in the perfect film, and tried at most two hops between two O. But the film can shift two O together, so a last stage also allowed pairs whose O lie further apart, and any hop that was guessed to be low. It tried those that were likely to lower the way across, in up to six rounds. The long-range barrier is the top of the lowest way that was found from a site to its own periodic image, over the cell's lowest site, without the zero-point energy. The diffusivity D is that of one defect in equilibrium on the whole periodic network, as the mean of three axes. The search aims at the lowest way in any direction, so D is often that of one channel, which repeats from cell to cell. Rates are from harmonic transition-state theory with quantum modes and no thermal expansion, times Skodje and Truhlar's tunnelling factor for a parabolic barrier. A prefactor is one saddle's rate divided by exp(−barrier/kT), so it includes the zero-point energy, which the barrier leaves out. Every method's rate has r²SCAN's prefactor, in which any other mode within 15 cm⁻¹ of zero counts as 15. The modes are the whole cell's, at the search's settings. A site's share of the time includes its vibrations' free energy, and a rate from the lowest site counts only for that site's share. Only the sites and saddles that matter most were converged at 540 eV, and have their own hybrids and modes. The rest keep the search's energies, moved as those moved on average, though a hybrid can reorder them by a few tenths of an eV. A linear fit of ours, of the hybrids' energies to interatomic distances, then picked any further minima of charge +1 that a hybrid might put under the lowest, and up to three of those were converged too. One was passed over if it lay in another relaxed film, or if its own or a neighbour's undoing showed a gain in r²SCAN, or by that fit one of over half its depth in a hybrid. No value is the fit's. It also picked saddles to converge, where their assumed heights made a hybrid's way across seem too low or too high. A step's free energy is never taken as lower than that of either end. Where unconverged minima more than halved D in that way, the weightiest were converged too. A missed hop would make D too low, and a missed deeper site too high. A real film also has rarer and deeper sites than one cell, and other defects that trap, so fewer defects should move more slowly there. A formation energy has the Fermi level at the same method's conduction edge, with the atoms at rest, counts O from ½O₂ and H from ½H₂, and has Kumagai and Oba's correction for a charge's images, as the mean over the cell's converged structures at that charge. The level is the Fermi level at which the lowest forms that were found at the two charges tie, wherever they lie in the cell. It's counted from that edge, so one in the gap is negative. D at the edge is for the Fermi level at the conduction edge, if the proton freely becomes the cell's lowest hydride or, where that was searched, its lowest hydroxyl beside two trapped electrons, which are assumed not to move. It counts H's own three modes in each. A hydride can in fact hop, which may raise it by several decades where the (+1/−1) level is in the gap, while a lower form at −1 would lower it. In, Ga and Zn count as bonded to O within 2.65, 2.35 and 2.5 Å, and to H within 2.45, 2.2 and 2.25. A bond to O is broken or made if it passes that by 0.15 Å on both sides.", "film's_making": "The film is modelled by 7 cubic, periodic and stoichiometric cells of 153 atoms, with no surface and no hydrogen of their own. A learned potential cooled each from a melt, at 30 K/ps from 1,900 to 700 K, at no pressure. Most compositions were cooled more slowly, but those like this one then tend to crystallise. 3 more of this film's cells were dropped for beginning to crystallise. r²SCAN relaxed the cells to zero pressure, though a cube keeps a shear stress of about 1 GPa, and aged them: it put a vacancy (neutral, and +2) or a proton at each O, or a hydride beside each metal atom, relaxed, undid that and relaxed again, and kept any form that was over 0.04 eV lower with no O–O or metal–metal bond. A wider search can still find lower ones. A sputtered or ALD film isn't made so, and its structure may differ.", "known_errors": "In six cells of different compositions, r²SCAN's search went on with more starts at every O and about 70% more hops, but within its limits on which minima it pairs. That moved the barrier by at most 0.04 eV (3%), and D at 300 °C by at most 0.4 of a decade. An anneal by a learned potential, of 32 ps at up to 900 K, then led to a deeper site in two, by 0.12 and 0.18 eV (9 and 15% of the barrier, and about a decade in D), or in all six, by up to 0.5, if changes that span the cell count. In 14 cells the lowest site and the two weightiest saddles were converged again in a cell eight times as large, in r²SCAN at the lower cutoff and with no new search. The heights of 27 saddles moved by 0.12 eV (root mean square; 9% of the mean barrier), and by up to 0.3, while 1 didn't converge. None of those cells was of lowered density. Some of a site's depth in a hybrid may be a gain of the film's that r²SCAN lacks. The remaining tests were of single hops in such films. At the full cutoff and with opposite finite differences, 12 hops' r²SCAN prefactors moved by 0.08 of a decade (root mean square; 20%), but the harmonic approximation itself wasn't tested. At the same structures, 31 r²SCAN barriers differed in VASP by 0.05 eV (root mean square; 6%). Against the RPA at the same structures, 36 barriers of defects with H were on average 12% lower in r²SCAN, and 7 to 8% in HSE06 and DD-PBE0, while HISS's scattered by 12%. For 24 of bare vacancies, the root mean square difference was 5% in HSE06 and DD-PBE0, 10% in r²SCAN and 14% in HISS.", "lab_check": "For H⁺ in crystalline In₂O₃, HSE06's diffusivity at 450 °C was 6 times the measured one, within our bar of 30 times, but its activation energy was 44% (0.21 eV) too high, which misses our bar of 25%. In amorphous InGaZnO₄, HSE06's diffusivity (a geometric mean of eight cells) was off from four measured ones by a factor of 12 (from the logarithms' root mean square), within the bar of 30, being about 12 times too low at 100 °C and 19 times too high at 400. Its activation energy was 54% (0.44 eV) over the slope through those four, which misses the bar of 25%, and the other methods' were 46 to 68% over. The search was widened after the first comparison, in which HSE06 had a factor of 14 and 61%. The four are from one study, by way of a later paper's figure, of films rich in H whose ratio we took to be 1:1:1, and don't lie on one line: deuterium's slope up to 200 °C is 0.89 eV, and H's from 300 °C is 1.29. In crystalline ZnO, where we set no bar as measured slopes disagree, HSE06's diffusivity at 300 °C was about 85 times two measured ones, which traps may lower. Models of films' anneals and transistors' drift that were built on like calculations have missed their tests against measurements.", "cell": {"name": "cell 3", "atoms": "In18 Zn54 O81", "side_Å": 12.39, "film's_density_g/cm³": 6.03, "defects_per_cm³": "5e+20"}, "search": "372 relaxations and 364 tried hops (4 of them in the last stage) gave 292 minima and 253 saddles that were kept. Of those, 2 sites and 16 tops were converged at 540 eV and kept, which in r²SCAN at 300 °C have 100% of the defect's time and 87% of the resistance. The main ones are given.", "lowest_sites": [{"site": "O 84 (Zn4)", "hydrogen": [{"nearest_O_Å": 1.018, "next_O_Å": 1.56, "between_those_O_Å": 2.57, "nearest_O's_metals": "Zn at 1.96 Å (4 O), Zn at 2.04 Å (4 O), Zn at 2.06 Å (4 O)", "Bader_charge_e": 0.63}], "film's_change": {"furthest_move": "O by 0.77 Å", "move_over_0.5_Å": "1 O", "bonds_broken": "1 Zn–O"}, "over_the_lowest_eV": {"r²SCAN": 0.0, "HSE06": 0.0, "DD-PBE0": 0.0, "HISS": 0.0, "HSE06, relaxed": 0.0}, "share_of_the_defect's_time_in_r²SCAN": {"100 °C": "100%", "400 °C": "99%"}}, {"site": "O 84 (Zn4)", "hydrogen": [{"nearest_O_Å": 1.018, "next_O_Å": 1.55, "between_those_O_Å": 2.56, "nearest_O's_metals": "Zn at 1.95 Å (4 O), Zn at 2.02 Å (4 O), Zn at 2.05 Å (4 O)", "Bader_charge_e": 0.64}], "film's_change": {"furthest_move": "Zn by 1.37 Å", "move_over_0.5_Å": "1 Zn and 3 O", "bonds_broken": "3 Zn–O", "bonds_made": "1 In–O and 2 Zn–O"}, "over_the_lowest_eV": {"r²SCAN": 0.2, "HSE06": 0.17, "DD-PBE0": 0.17, "HISS": 0.09, "HSE06, relaxed": 0.17}, "share_of_the_defect's_time_in_r²SCAN": {"100 °C": "0%", "400 °C": "1%"}}], "lowest_way_across_in_r²SCAN": {"steps": 20, "sites": "O 135 (InZn3), O 86 (In2Zn2), O 129 (Zn4), O 125 (InZn3), O 122 (Zn4), O 146 (Zn4), O 100 (InZn3), O 91 (Zn4), O 93 (Zn4), O 135 (InZn3)"}, "limiting_steps": [{"step": "the proton turns on its O", "top": "a saddle", "sites": ["Zn4"], "H_moves_Å": 1.78, "film's_change": {"furthest_move": "Zn by 1.03 Å", "move_over_0.5_Å": "3 Zn and 1 O", "bonds_broken": "1 In–O and 3 Zn–O", "bonds_made": "1 In–O and 5 Zn–O"}, "hydrogen": [{"nearest_O_Å": 0.972, "next_O_Å": 2.56, "between_those_O_Å": 3.48, "nearest_O's_metals": "Zn at 1.96 Å (4 O), Zn at 2.09 Å (5 O), Zn at 2.44 Å (4 O)", "Bader_charge_e": 0.57}], "atoms_within_3.5_Å_of_the_moving_H_xyz": "H 0.00 0.00 0.00; O -0.43 0.41 0.77; Zn -1.64 1.54 -0.29; Zn 0.04 -2.15 1.14; O 1.72 -0.33 -1.87; O -1.58 -1.01 -1.76; Zn 0.90 1.73 1.69; O -0.48 2.00 -1.85; Zn -0.01 -0.64 -2.70; Zn 2.75 -0.75 0.02; O 2.52 1.37 0.32; O 1.74 -2.30 0.49; Zn -2.49 -0.59 1.61; O -1.80 -2.32 0.93; O 0.49 -1.40 2.94", "imaginary_wavenumber_cm⁻¹": 82, "over_the_lowest_site_eV": {"r²SCAN": 1.43, "HSE06": 1.49, "DD-PBE0": 1.49, "HISS": 1.53, "HSE06, relaxed": 1.49}, "prefactor_from_r²SCAN's_lowest_site_THz": {"100 °C": 56.0, "200 °C": 66.0, "300 °C": 74.0, "400 °C": 81.0}, "share_of_the_network's_resistance_in_r²SCAN": {"100 °C": "55%", "400 °C": "14%"}, "sets_the_barrier_in": ["r²SCAN", "HSE06", "HISS", "HSE06, relaxed"]}, {"step": "the proton moves to another O", "top": "a saddle", "sites": ["InZn3", "Zn4"], "H_moves_Å": 0.66, "film's_change": {"furthest_move": "O by 0.43 Å"}, "hydrogen": [{"nearest_O_Å": 1.195, "next_O_Å": 1.27, "between_those_O_Å": 2.46, "nearest_O's_metals": "Zn at 1.98 Å (4 O), In at 2.09 Å (5 O), Zn at 2.22 Å (5 O)", "Bader_charge_e": 0.61}], "atoms_within_3.5_Å_of_the_moving_H_xyz": "H 0.00 0.00 0.00; O 0.64 -0.30 -0.96; O -0.72 0.19 1.02; Zn 2.02 -0.88 0.67; Zn -2.22 0.63 -0.06; Zn -0.78 -1.72 1.61; Zn -0.81 -0.88 -2.19; O 1.95 1.30 0.85; O -1.29 1.81 -1.37; In 1.70 1.44 -1.40; Zn 0.03 1.52 2.27; O 0.95 -2.41 1.21; O -2.38 -1.15 -1.18", "imaginary_wavenumber_cm⁻¹": 809, "over_the_lowest_site_eV": {"r²SCAN": 1.4, "HSE06": 1.49, "DD-PBE0": 1.5, "HISS": 1.57, "HSE06, relaxed": 1.48}, "prefactor_from_r²SCAN's_lowest_site_THz": {"100 °C": 70.0, "200 °C": 41.0, "300 °C": 29.0, "400 °C": 23.0}, "share_of_the_network's_resistance_in_r²SCAN": {"100 °C": "19%", "400 °C": "25%"}}, {"step": "the proton moves to another O", "top": "a saddle", "sites": ["Zn4", "Zn4"], "H_moves_Å": 3.52, "film's_change": {"furthest_move": "O by 0.77 Å", "move_over_0.5_Å": "2 O", "bonds_broken": "3 Zn–O", "bonds_made": "3 Zn–O"}, "hydrogen": [{"nearest_O_Å": 1.206, "next_O_Å": 1.31, "between_those_O_Å": 2.44, "nearest_O's_metals": "Zn at 1.95 Å (4 O), Zn at 2.00 Å (4 O), Zn at 2.01 Å (5 O)", "Bader_charge_e": 0.6}], "atoms_within_3.5_Å_of_the_moving_H_xyz": "H 0.00 0.00 0.00; O 1.08 0.53 -0.09; O -1.28 0.01 0.28; Zn -0.24 1.68 0.77; Zn 1.62 -1.22 -0.90; O 0.78 -2.14 0.56; Zn -2.18 0.18 -1.41; O 0.70 -1.32 -2.57; O 0.43 1.68 2.59; Zn 2.48 1.92 -0.44; Zn -2.73 -0.64 1.51; Zn 1.44 -1.77 2.27; O -1.63 1.94 -2.14", "imaginary_wavenumber_cm⁻¹": 1205, "over_the_lowest_site_eV": {"r²SCAN": 1.65, "HSE06": 1.7, "DD-PBE0": 1.7, "HISS": 1.76, "HSE06, relaxed": 1.69}, "prefactor_from_r²SCAN's_lowest_site_THz": {"100 °C": 2000.0, "200 °C": 660.0, "300 °C": 360.0, "400 °C": 250.0}, "share_of_the_network's_resistance_in_r²SCAN": {"100 °C": "4%", "400 °C": "11%"}}, {"step": "the proton moves to another O", "top": "a saddle", "sites": ["InZn4", "Zn4"], "H_moves_Å": 2.55, "film's_change": {"furthest_move": "O by 0.79 Å", "move_over_0.5_Å": "2 O and 1 In", "bonds_broken": "1 In–O and 3 Zn–O", "bonds_made": "3 In–O"}, "hydrogen": [{"nearest_O_Å": 1.162, "next_O_Å": 1.29, "between_those_O_Å": 2.42, "nearest_O's_metals": "Zn at 1.98 Å (4 O), Zn at 2.09 Å (5 O), In at 2.10 Å (5 O)", "Bader_charge_e": 0.61}], "atoms_within_3.5_Å_of_the_moving_H_xyz": "H 0.00 0.00 0.00; O 0.02 -0.50 -1.05; O 0.38 0.54 1.10; Zn 1.32 -1.28 1.10; In 1.20 1.11 -1.71; Zn -1.64 -1.04 -1.98; Zn 0.93 2.44 0.97; Zn -1.03 1.06 2.43; O -2.19 1.45 -1.12; Zn 1.49 -1.70 -1.92; O 0.11 -2.72 1.32; O -2.48 -0.30 1.83; O 0.50 2.93 -0.93; Zn -3.10 0.31 0.15; Zn -1.59 -2.09 1.78; O 2.62 -1.79 -0.24; O 2.97 1.30 -0.58; Zn -1.45 3.02 -0.37", "imaginary_wavenumber_cm⁻¹": 743, "over_the_lowest_site_eV": {"r²SCAN": 1.5, "HSE06": 1.49, "DD-PBE0": 1.49, "HISS": 1.48, "HSE06, relaxed": 1.49}, "prefactor_from_r²SCAN's_lowest_site_THz": {"100 °C": 70.0, "200 °C": 39.0, "300 °C": 27.0, "400 °C": 21.0}, "share_of_the_network's_resistance_in_r²SCAN": {"100 °C": "1%", "400 °C": "4%"}, "sets_the_barrier_in": ["DD-PBE0"]}], "long-range_barrier_eV": {"r²SCAN": 1.43, "HSE06": 1.49, "DD-PBE0": 1.49, "HISS": 1.53, "HSE06, relaxed": 1.49}, "its_range_across_methods": {"eV": 0.11, "percent_of_their_mean": 7}, "that_barrier_plus_the_lowest_site's_formation_energy_eV": {"r²SCAN": -0.35, "HSE06": -0.17, "DD-PBE0": 0.13, "HISS": 0.13, "HSE06, relaxed": -0.15}, "level_(+1/−1)_between_the_lowest_forms,_with_H⁻_alone_at_−1,_from_the_conduction_edge_eV": {"r²SCAN": 1.42, "HSE06": 1.3, "DD-PBE0": 0.99, "HISS": 1.01, "HSE06, relaxed": 1.27}, "that_level_with_the_lower_of_H⁻_and_a_hydroxyl_beside_two_trapped_electrons_eV": {"r²SCAN": 1.34, "HSE06": 1.2, "DD-PBE0": 0.88, "HISS": 0.89, "HSE06, relaxed": 1.17}, "methods_agree_on_that_one's_sign": true, "note_on_it": "In r²SCAN it rests on a shallow trap, whose electrons the band may take in a larger cell.", "diffusivity": {"100 °C": {"log10_of_D_in_cm²/s": {"r²SCAN": -19.9, "HSE06": -21.0, "DD-PBE0": -21.0, "HISS": -21.4, "HSE06, relaxed": -20.9}, "range_in_decades": 1.5, "log10_of_D_at_the_edge": "the same", "proton's_over_deuteron's_in_r²SCAN": 1.5}, "200 °C": {"log10_of_D_in_cm²/s": {"r²SCAN": -15.9, "HSE06": -16.8, "DD-PBE0": -16.8, "HISS": -17.1, "HSE06, relaxed": -16.7}, "range_in_decades": 1.2, "log10_of_D_at_the_edge": "the same", "proton's_over_deuteron's_in_r²SCAN": 1.6}, "300 °C": {"log10_of_D_in_cm²/s": {"r²SCAN": -13.3, "HSE06": -14.0, "DD-PBE0": -14.0, "HISS": -14.3, "HSE06, relaxed": -13.9}, "range_in_decades": 1.0, "log10_of_D_at_the_edge": "the same", "proton's_over_deuteron's_in_r²SCAN": 1.6}, "400 °C": {"log10_of_D_in_cm²/s": {"r²SCAN": -11.4, "HSE06": -12.0, "DD-PBE0": -12.1, "HISS": -12.4, "HSE06, relaxed": -12.0}, "range_in_decades": 0.9, "log10_of_D_at_the_edge": "the same", "proton's_over_deuteron's_in_r²SCAN": 1.5}}, "Arrhenius_fit_of_D": {"activation_energy_eV": {"r²SCAN": 1.41, "HSE06": 1.48, "DD-PBE0": 1.48, "HISS": 1.5, "HSE06, relaxed": 1.48}, "log10_of_D0_in_cm²/s": {"r²SCAN": -0.8, "HSE06": -1.0, "DD-PBE0": -1.0, "HISS": -1.1, "HSE06, relaxed": -1.0}}, "notes": ["The defect was undone at 56 minima of charge +1, and the film gained under 0.05 eV at each.", "At 2 of the converged sites and tops the run in relaxed HSE06 failed or moved away, so the HSE06 single point stands in, plus the others' mean change on relaxing."], "run_times": ["rough r²SCAN relaxations of a search, in our DFT code, 61 runs (153 atoms): 34 to 186 s each on 4 vCPUs (AMD EPYC, Intel Xeon).", "rough r²SCAN searches for saddles, from guesses or nudged elastic bands, with their descents, in our DFT code, 120 runs (154 atoms): 731 to 4,325 s each on 4 vCPUs (AMD EPYC).", "rough r²SCAN searches for saddles, from guesses or nudged elastic bands, with their descents, in our DFT code, 4 runs (154 atoms): 254 to 419 s each on 8 vCPUs (AMD EPYC, Intel Xeon).", "rough r²SCAN relaxations of a search, in our DFT code (153 atoms): 38 s on 8 vCPUs (AMD EPYC).", "r²SCAN relaxation and single point, in our DFT code, 3 runs (154 atoms): 11 to 17 s each on one H200.", "single points in HSE06, DD-PBE0, HISS, with the search for lower states, in our DFT code, 13 runs (154 atoms): 33 to 47 s each on one H200.", "HSE06 relaxation and single point, in our DFT code, 3 runs (154 atoms): 17 to 20 s each on one H200.", "the whole cell's rough r²SCAN force constants, by finite differences, in our DFT code, 12 runs (154 atoms): 99 to 136 s each on one H200.", "r²SCAN saddle search and single point, in our DFT code, 10 runs (154 atoms): 12 to 24 s each on one H200.", "HSE06 saddle search and single point, in our DFT code, 10 runs (154 atoms): 23 to 59 s each on one H200.", "the molecule H₂ in each method, in our DFT code (2 atoms): 55 s on one H200.", "r²SCAN saddle search and single point, in our DFT code, 5 runs (154 atoms): 210 to 639 s each on 8 vCPUs (AMD EPYC, Intel Xeon).", "single points in HSE06, DD-PBE0, HISS, with the search for lower states, in our DFT code, 5 runs (154 atoms): 39 to 52 s each on one H100.", "HSE06 saddle search and single point, in our DFT code, 4 runs (154 atoms): 26 to 56 s each on one H100.", "the whole cell's rough r²SCAN force constants, by finite differences, in our DFT code, 5 runs (154 atoms): 120 to 130 s each on one H100."]}